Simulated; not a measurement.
{"formula": "BaZnGa2Al", "space_group": "I-4m2", "property": "relaxed structure and formation energy", "method": {"name": "r²SCAN", "program": "dft", "known_error": "On alloys and other crystals with few anions or none in our tests, it missed measured formation enthalpies by 0.05 eV per atom and volumes by 1.5% on average. Its competing phases and elements may have used any of our builds. Put on one zero, their energies agreed within 0.13 meV per atom in nine of ten, but about one magnetic run in fifty ended in another state."}, "notes": ["A learned potential took the relaxation's first steps, and DFT finished it. No distortion of lower symmetry was looked for, except any that an order of spins or orbitals brings, so the crystal may be unstable against one.", "The hull is built from a list of measured and predicted phases of these elements, in the same method. Most of those were relaxed by a learned potential and then loosely by DFT, which in a few left the potential's cell as it was.", "The states at the Fermi level are averaged over about 0.1 eV.", "The formation energy is relative to bcc Ba, hcp Zn, α-Ga and fcc Al.", "Our list of phases has no other structure of this formula, so none was compared."], "structure": {"cell": {"a": 4.448, "c": 11.181}, "sites": [["Ba", "2a", 0, 0, 0], ["Zn", "2c", 0, 0.5, 0.25], ["Ga", "4e", 0, 0, 0.3799], ["Al", "2d", 0, 0.5, 0.75]], "relaxed_in": "r²SCAN", "before_relaxation": {"source": "a calculated one from the Alexandria database", "space_group": "I-4m2", "cell": {"a": 4.519, "c": 11.114}, "sites": [["Ba", "2a", 0, 0, 0], ["Zn", "2c", 0, 0.5, 0.25], ["Ga", "4e", 0, 0, 0.38], ["Al", "2d", 0, 0.5, 0.75]]}}, "values": {"formation_energy_eV_per_atom": -0.425, "energy_above_hull_meV_per_atom": 0, "cohesive_energy_eV_per_atom": 2.98, "band_gap_eV": 0.0, "states_at_fermi_level_per_eV_per_atom": 0.34, "unenhanced_sommerfeld_coefficient_mJ_per_K2_per_mol_of_atoms": 0.8, "density_g_per_cm3": 5.54, "volume_Å3_per_atom": 22.12, "magnetic_order": "none", "dimensions_of_bonding": 3, "is_polar": false, "nearest_neighbours_Å": {"Ga–Al": 2.66, "Zn–Ga": 2.66, "Ba–Ga": 3.42}, "neighbours": {"Ba": "8 Ga at 3.42 Å, 4 Zn at 3.57 Å and 4 Al at 3.57 Å", "Zn": "4 Ga at 2.66 Å, 4 Al at 3.15 Å and 4 Ba at 3.57 Å [distorted cuboctahedron]", "Ga": "2 Zn at 2.66 Å, 2 Al at 2.66 Å, 1 Ga at 2.69 Å and 4 Ba at 3.42 Å", "Al": "4 Ga at 2.66 Å, 4 Zn at 3.15 Å and 4 Ba at 3.57 Å [distorted cuboctahedron]"}, "lowest_mixture_of_other_formulas": [{"formula": "BaGa2Al2", "space_group": "I4/mmm", "share_of_atoms": 0.5, "formation_energy_eV_per_atom": -0.438, "structure_is_from": "the Materials Project"}, {"formula": "BaZn13", "space_group": "Fm-3c", "share_of_atoms": 0.215, "formation_energy_eV_per_atom": -0.216, "structure_is_from": "the Materials Project"}, {"formula": "BaGa2", "space_group": "P6/mmm", "share_of_atoms": 0.208, "formation_energy_eV_per_atom": -0.577, "structure_is_from": "the Materials Project"}, {"formula": "BaGa4", "space_group": "I4/mmm", "share_of_atoms": 0.077, "formation_energy_eV_per_atom": -0.509, "structure_is_from": "the Materials Project"}], "energy_above_that_mixture_meV_per_atom": 0}, "notes_on_the_results": {"notes": ["No moments survive from a start with parallel spins."]}, "run_times": {"relaxation_and_ground_state": ["The learned potential PET-MAD, first guess at the structure, which DFT may not use (5 atoms): 12 s on 4 vCPUs (AMD EPYC).", "r²SCAN single point, 4 runs (5 atoms): from 5 s (288 k-points, light settings) to 11 s (288 k-points, spin-polarised, light settings) on 4 vCPUs (AMD EPYC), summing to 34 s.", "r²SCAN relaxation (5 atoms, 400 k-points, 6 steps): 15 s on 4 vCPUs (AMD EPYC).", "r²SCAN single point with band energies (5 atoms, 400 k-points, bands at 184 k-points): 19 s on 4 vCPUs (AMD EPYC).", "Together these used 5.3 vCPU-minutes."]}}